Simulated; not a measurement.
{"formula": "Hf3CBi", "space_group": "Cmcm", "property": "electric field gradients and quadrupole couplings", "method": {"name": "r²SCAN", "program": "dft", "known_error": "In our tests on 74 crystals, 83 quadrupole couplings of various elements lay typically 10% from the measured ones, and within 25% four times in five, though small ones can be far off."}, "notes": ["The gradients are for atoms at rest. Vzz is the tensor's principal value of largest size. A coupling is the size of eQVzz/h, for the isotope's tabulated quadrupole moment Q (Stone, IAEA, INDC(NDS)-0833, 2021, and for Bi arXiv:2503.19488). A site's number counts its element's sites in the structure's order. The gradients are calculated with harder PAW data than usual, which can change the gradients at elements other than Bi by about a tenth.", "Spin–orbit coupling is left out, which can move the gradients at and beside Hf and Bi. In our tests it moved some heavy elements' by next to nothing, and Bi's in Bi₂Se₃ by over half."], "caution": "Some of these results are doubtful; see the notes after them.", "values": {"sites": {"Hf1": {"Vzz_1e21_V_per_m2": -34.1, "asymmetry": 0.98, "isotope": "177Hf", "quadrupole_coupling_size_MHz": 2780, "highest_NQR_line_MHz": 534}, "Hf2": {"Vzz_1e21_V_per_m2": 7.82, "asymmetry": 0.6, "isotope": "177Hf", "quadrupole_coupling_size_MHz": 637, "highest_NQR_line_MHz": 131}, "C": {"Vzz_1e21_V_per_m2": -0.48, "asymmetry": 0.33}, "Bi": {"Vzz_1e21_V_per_m2": -7.0, "asymmetry": 0.09, "Vzz_axis": "along c", "isotope": "209Bi", "quadrupole_coupling_size_MHz": 71.4, "highest_NQR_line_MHz": 11.9}}}, "structure": {"cell": {"a": 3.5, "b": 12.155, "c": 8.844}, "sites": [["Hf", "4c", 0, 0.0435, 0.25], ["Hf", "8f", 0, 0.3826, 0.0505], ["C", "4a", 0, 0, 0], ["Bi", "4c", 0, 0.7428, 0.25]], "relaxed_in": "r²SCAN", "starting_structure": "a calculated one, made by putting other elements into a structure from the Materials Project or the Crystallography Open Database and relaxing it with the learned potential PET-OMat"}, "ground_state": {"method": "r²SCAN", "program": "dft", "energy_above_hull_meV_per_atom": 0, "magnetic_order": "none"}, "notes_on_the_results": {"notes": ["At Bi, a coarser mesh of k-points changes the gradient by 5%.", "By Löwdin's projections, Bi's p orbital along the axis of Vzz holds 1.28 electrons, and the two across it 1.19 each on average. These counts move charge from anions to cations, so they compare only between sites with like neighbours, and to about 0.03 electron. In our tests an imbalance of under 0.2 electron followed the gradient poorly.", "At Hf1, Hf2 and C, a coarser mesh of k-points may change the gradient by up to a quarter, or by 0.04 × 10²¹ V/m² where it is small.", "Where the asymmetry is near 1, Vzz's sign and axis say little."]}, "run_times": {"this_property": ["r²SCAN single point with electric field gradients, 2 runs (10 atoms, 800 eV cutoff): 64 s (1,080 k-points) and 1.7 min (2,100 k-points) on 16 vCPUs (AMD EPYC).", "r²SCAN single point (10 atoms, 450 k-points): 58 s on 4 vCPUs (AMD EPYC).", "Together these used 48 vCPU-minutes."]}}